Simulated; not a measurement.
{"formula": "LaY5Ag6", "space_group": "Cmmm", "property": "orbital make-up of the electronic states", "method": {"name": "r²SCAN, with Löwdin's projections of the states", "program": "our DFT code", "known_error": "In our tests on 61 crystals, our DFT code and VASP agreed within 0.05 eV on a centre and 1 point on a share nine times in ten, but another choice of orbitals often changes a share by 10 to 60% of itself, and typically moves a centre by 0.1 eV, or by 0.3 for an early metal's d and 0.7 for a metal's p."}, "notes": ["Our DFT code projects the states on free atoms' orbitals, made orthogonal by Löwdin's method, and our own script averages over energy, so counts and shares are approximate.", "A shell's centre is the mean energy of the middle 80% of its filled states, over all its element's atoms, and its marks are the means around their 10% and 90% points. Its count includes its share of the bonds, so a formally empty shell has one too.", "Energies are from the Fermi level, and states are counted down to −12 eV, or −17 for La 5d and Y 4d. A shell may have gaps between its marks, so its centre is a mean and needn't be a level. Weight in a distant band can pull a mark far out, and the centre too.", "Densities of states are of both spins, and are converged to about 5%, except beside narrow peaks and in dips. Those at the Fermi level are averaged over about 0.1 eV, so beside a steep edge they take in its tail.", "The rest of the states lies in shells that aren't named, such as most elements' outer s, or in no orbital, as between the atoms. Most metals' empty p shells aren't projected on, so their neighbours' counts and shares take in part of that weight.", "The d shells of La and Y are wide enough to take in part of the neighbours' states, so their weight in the filled states and at the Fermi level can be too high.", "The f shell of La is empty in the free atom, so its count is mixed in from other states, and its weight in the filled states and at the Fermi level depends much on the projection."], "structure": {"cell": {"a": 5.171, "b": 15.537, "c": 7.315}, "sites": [["La", "2a", 0, 0, 0], ["Y", "2d", 0, 0, 0.5], ["Y", "4i", 0, 0.3318, 0], ["Y", "4j", 0, 0.3347, 0.5], ["Ag", "4l", 0, 0.5, 0.2632], ["Ag", "8n", 0, 0.1717, 0.2572]], "relaxed_in": "r²SCAN", "starting_structure": "a calculated one from the Alexandria database"}, "values": {"filled_shells": {"La 5d": {"electrons_per_atom": 2.5, "centre_eV": -1.84, "lower_mark_eV": -5.2, "upper_mark_eV": -0.3}, "La 4f": {"electrons_per_atom": 0.2, "centre_eV": -1.65, "lower_mark_eV": -5.3, "upper_mark_eV": -0.1}, "Y 4d": {"electrons_per_atom": 2.1, "centre_eV": -1.87, "lower_mark_eV": -5.3, "upper_mark_eV": -0.3}, "Ag 4d": {"electrons_per_atom": 9.7, "centre_eV": -5.2, "lower_mark_eV": -5.5, "upper_mark_eV": -4.7}}, "states_at_the_fermi_level_per_eV_per_atom": 0.62, "mean_states_per_eV_per_atom_in_ranges_from_the_fermi_level": {"−1.5 to 0 eV": 0.6, "−0.3 to 0 eV": 0.64, "0 to 0.3 eV": 0.62, "0 to 1.5 eV": 0.94}, "shares_at_the_fermi_level_percent": {"Y 4d": 55, "La 5d": 13, "Ag 4d": 5, "La 4f": 1, "the rest": 25}, "states_at_the_fermi_level_per_eV_per_atom_of_its_element": {"La 5d": 0.97, "La 4f": 0.11, "Y 4d": 0.82, "Ag 4d": 0.058}}, "ground_state": {"method": "r²SCAN", "program": "our DFT code", "energy_above_hull_meV_per_atom": 9, "magnetic_order": "none"}, "notes_on_the_results": {"notes": ["Within 1.5 eV of the Fermi level the density of states, per eV and atom and averaged over about 0.1 eV, is highest (1.75) at +0.60 eV. It stays above half of that from +0.33 to +0.83 eV. Within 1.5 eV of the Fermi level it is lowest (0.17) at +1.05 eV."]}, "run_times": {"this_property": ["Our DFT code, r²SCAN single point with density of states (12 atoms, 245 k-points, 1,764-point k-mesh for the density of states): 51 s on 16 vCPUs (AMD EPYC)."]}}